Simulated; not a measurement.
{"formula": "K3LiAs2O7", "space_group": "C222_1", "property": "refractive index and optical absorption", "method": {"name": "r²SCAN by independent particles, moved to HSE06's gap, without excitons, local fields, phonons or spin–orbit coupling", "program": "dft", "known_error": "In our tests on 54 crystals with direct gaps over 1.2 eV, it missed the refractive index measured below the gap by 3% on average, while Abbe numbers were about a quarter too high, and absorption near the edge was often only half the measured."}, "notes": ["The remaining notes are on the crystal's structure and ground state.", "The gap in r²SCAN is typically 20 to 30% too narrow, by our tests."], "structure": {"cell": {"a": 6.222, "b": 9.617, "c": 13.626}, "sites": [["K", "4a", 0.1428, 0, 0], ["K", "8c", 0.1247, 0.3407, 0.1246], ["Li", "4b", 0, 0.984, 0.25], ["As", "8c", 0.1401, 0.3114, 0.8479], ["O", "4b", 0, 0.6057, 0.25], ["O", "8c", 0.0276, 0.3191, 0.557], ["O", "8c", 0.1395, 0.0891, 0.3581], ["O", "8c", 0.2001, 0.1486, 0.814]], "relaxed_in": "r²SCAN", "starting_structure": "a guess, made by putting other elements into another crystal's structure, and relaxing or resizing it with learned potentials"}, "values": {"refractive_index_at_long_wavelengths": 1.61, "electronic_permittivity": 2.58, "refractive_index_at_589_nm": 1.62, "refractive_index_at_589_nm_by_polarisation": {"along a": 1.63, "along b": 1.62, "along c": 1.61}, "birefringence_at_long_wavelengths": 0.012, "birefringence_at_589_nm": 0.012, "abbe_number": 56, "onset_of_direct_absorption_at_1_per_μm_eV": 6.39, "onset_above_band_gap_eV": 0.61, "onset_of_direct_absorption_at_10_per_μm_eV": 6.77, "direct_absorption_at_589_nm_per_μm": 0, "efficiency_of_an_ideal_solar_cell_0.5_μm_thick_by_direct_absorption_percent": 0.0}, "ground_state": {"method": "r²SCAN", "program": "dft", "energy_above_hull_meV_per_atom": 0, "magnetic_order": "none"}, "notes_on_the_results": {"notes": ["Every transition is moved up by 1.20 eV, which makes the least direct gap 5.81 eV, as in HSE06. The band gap in HSE06 is 5.78 eV, and without phonons nothing is absorbed between the two.", "The transition across r²SCAN's least direct gap, at Γ, is forbidden or nearly so: its Kane energy 2|p|²/m is under 0.01 eV. The first transition at that point whose mean Kane energy is 1 eV or more lies 0.66 eV higher.", "Direct absorption that is under 1 per μm, but can still matter in a thick piece, begins at the least direct gap of 5.81 eV.", "Some polarisation reaches 1 per μm at 6.32 eV, and at 6.45 eV all of them do, a spread of 0.13 eV. By axis, it is first reached at 6.38 eV along a, 6.32 eV along b and 6.45 eV along c.", "Up to 13 eV, the mean ε₂, smoothed by 0.1 eV, has peaks of 2.3 at 8.0 eV, 2.4 at 10.1 eV and 2.8 at 11.4 eV.", "The onsets share the error of HSE06's gap. In our tests on crystals other than halides to which it gave 4 to 6 eV, HSE06 missed 14 measured band gaps by 0.4 eV on average, nearly always too narrow, and 28 edges of absorption by as much, either way."]}, "run_times": {"this_property": ["HSE06 single point with band energies (26 atoms, 16 k-points, bands at 4 k-points): 40 s on 16 vCPUs (Intel Xeon).", "r²SCAN single point with independent-particle optics (26 atoms, 42 k-points, 186 bands, k·p interpolation between the k-points): 2.0 min on 4 vCPUs (Intel Xeon).", "r²SCAN single point with independent-particle optics (26 atoms, 42 k-points, 1 k-point for the optics, 52 empty bands): 65 s on 4 vCPUs (Intel Xeon).", "Together these used 23 vCPU-minutes."]}}